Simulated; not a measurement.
{"material": "amorphous SiO₂/largely crystalline HfO₂ with an oxide layer of 75% Sr and 25% Lu", "family": "dipole layers between amorphous silica and largely crystalline hafnia", "design": {"dopant": "Sr", "codopant": "Lu", "share": 25}, "added_cations_1e14_per_cm2": {"Lu": 1.81, "Sr": 5.44}, "method": "Learned potentials made this structure. NEP89 quenched the two films, and PET-MAD relaxed them, and then, with every mass set to 25 u, melted the middle of the stack at 5000 K, held it at 3200 K for 4.5 ps, cooled it to 1400 K in 9 ps and then to 100 K, and relaxed it. r²SCAN at 500 eV (PAW, Γ point, dipole correction) then relaxed it for up to 12 steps, towards 0.12 eV/Å. Atoms tagged 0 stayed where the potentials put them, and those tagged 2 moved as one body. The undoped stacks' and crystalline oxides' values were calculated beforehand in the DFT code, with the same PAW files. A threshold shift is the vacuum step of a blank, which is the same stack with a layer of HfO₂, less this stack's.", "check_against_measurements": "This method missed its check: for six elements, differences between mean shifts were 0.32 V off, where 0.25 was allowed and predicting no change gives 0.44. That supports a large change's direction, and not its size. The other quantities are unchecked. No measured shift was compared for Lu. Measured with Sr alone, in other stacks: the most negative of five caps of unknown dose (Kirsch et al., Applied Physics Letters, 2008), whose shifts were 0.25 to 0.6 V in size (Sivasubramani et al., VLSI Symposium 2007).", "limits": "There is no silicon channel, gate metal or fixed charge, and the layer was put at the interface by hand. The potentials have no explicit long-range electrostatics. PET-MAD's energies favour large dipoles more than r²SCAN's do, so it probably exaggerates differences between layers. The slab's free faces can set its gap. The melt's height is fixed by an assumed volume for each oxide, which the added thickness mostly repeats.", "note": "This is one small glass. Its step scatters from glass to glass by 0.6 to 1.2 V, depending on the layer, so only the mean of many is a prediction. A state's shares are as the DFT code divides it among the atoms, and another division would give other shares.", "zero_of_the_shifts": "The blank only adds HfO₂ to HfO₂, which should shift nothing, yet its vacuum step lies 0.26 ± 0.05 V from that of the stack with no layer, for an unknown cause. So the zero of these shifts is unsure by about that much, and those from the blank were mostly more negative than the measured ones.", "threshold_shift_of_all_cells_V": {"mean": -1.041, "standard_error": 0.085, "cells": 128, "mean_from_the_stack_with_no_layer": -0.776}, "r2SCAN": {"vacuum_step_hafnia_less_silica_eV": 0.457, "slab_gap_eV": 3.299, "highest_filled_state_shares": {"O": 0.93, "Si": 0.0, "Hf": 0.04, "Sr": 0.03, "Lu": 0.01}, "lowest_empty_state_shares": {"O": 0.67, "Si": 0.17, "Hf": 0.01, "Sr": 0.11, "Lu": 0.04}, "threshold_shift_V": -1.753, "largest_force_left_eV_per_angstrom": 0.106, "dopants": {"Lu": {"effective_coordination_number": 4.05, "oxygen_bond_angstrom": 2.122, "share_of_its_oxygens_on_Si": 0.14, "share_of_its_oxygens_on_Hf": 0.43}, "Sr": {"effective_coordination_number": 4.72, "oxygen_bond_angstrom": 2.498, "share_of_its_oxygens_on_Si": 0.39, "share_of_its_oxygens_on_Hf": 0.48}}, "Si_O_Si_bridges": 45, "oxygens_on_one_Si": 6, "O_O_bonds": 0}, "structure_from_the_learned_potentials": {"cell_angstrom": [10.5, 10.5, 29.0], "elements": "O O Si O O O O Si O O O Si O O O Si O Si Si O O O O O O O Si O Si Si O O O Si O O Si O Si O Si O O O O Si O O Si O Si O O O O Si O O Si O O Si Si O O Si Si O Si Si O O O O Hf O O O O O O O O O Hf Hf O Hf Hf O O Hf O Hf O O O Hf O Hf Hf O O O O O O Hf Hf O O O Hf Hf O O Hf O Hf O O Hf O O O Hf O O O O Hf Hf O Hf O O O Hf O O O O Hf Hf O Sr Lu Lu O O Sr O Sr O Sr O O O Sr Sr O", "tags": "10001001100001100100101100100110101011111001100111110011100001001111001122121112221222121112211211212121222122111212121122221221111222112111212111111111111111111", "positions_angstrom": [[6.249, 8.6, 9.886], [10.329, 9.98, 5.406], [3.38, 1.358, 6.109], [6.757, 5.049, 8.303], [0.98, 9.549, 9.75], [6.169, 8.656, 5.606], [4.841, 9.188, 7.788], [2.126, 8.897, 10.654], [1.284, 6.579, 15.316], [3.032, 5.545, 5.181], [8.821, 7.913, 5.482], [7.364, 7.682, 6.149], [7.902, 3.769, 6.334], [8.247, 7.017, 10.206], [3.018, 2.549, 10.415], [0.332, 0.782, 6.224], [10.494, 8.426, 7.514], [4.112, 2.092, 9.215], [10.331, 9.633, 8.603], [9.469, 2.91, 8.33], [8.856, 4.476, 10.239], [4.723, 3.605, 8.93], [2.705, 5.088, 11.294], [5.117, 1.084, 9.878], [10.488, 4.592, 6.626], [1.016, 7.548, 5.215], [10.082, 3.632, 9.624], [3.54, 8.05, 5.843], [9.413, 3.357, 6.769], [1.777, 6.205, 12.009], [0.335, 5.654, 12.493], [0.295, 0.471, 7.828], [0.045, 2.576, 10.757], [10.304, 8.426, 5.884], [1.122, 8.912, 13.908], [1.853, 0.997, 5.788], [1.657, 10.361, 13.282], [4.735, 6.536, 8.974], [3.068, 3.519, 11.733], [3.296, 8.288, 15.36], [0.344, 2.439, 12.355], [9.912, 2.078, 5.902], [6.963, 6.157, 5.845], [8.144, 5.52, 12.452], [0.789, 4.612, 9.108], [3.625, 4.202, 5.947], [1.872, 6.428, 7.346], [1.52, 7.45, 11.023], [7.748, 8.245, 9.272], [3.624, 8.688, 10.039], [5.451, 5.04, 9.24], [1.805, 3.056, 12.687], [3.558, 1.579, 7.716], [3.666, 2.724, 5.257], [6.023, 3.386, 16.139], [4.839, 8.2, 9.087], [6.24, 5.26, 10.718], [4.324, 0.111, 5.642], [2.386, 6.914, 5.862], [5.187, 4.408, 6.314], [7.48, 7.823, 7.748], [7.881, 5.572, 10.838], [4.714, 9.126, 6.187], [2.556, 3.998, 7.17], [5.576, 0.743, 14.156], [2.084, 7.683, 14.524], [9.536, 5.017, 13.269], [4.346, 3.638, 12.685], [6.7, 4.818, 6.691], [1.29, 4.928, 7.582], [2.723, 6.827, 13.211], [8.846, 9.456, 9.298], [6.314, 5.726, 23.755], [1.064, 8.48, 21.994], [10.261, 6.088, 16.535], [1.056, 5.752, 21.803], [9.863, 9.817, 20.221], [0.75, 9.849, 18.058], [9.846, 4.498, 20.146], [4.568, 8.482, 21.983], [4.566, 0.507, 21.798], [6.314, 0.476, 23.75], [9.857, 2.738, 16.247], [2.812, 5.728, 23.749], [9.817, 9.6, 22.292], [8.062, 1.763, 23.387], [1.204, 1.994, 18.016], [8.063, 7.012, 23.385], [1.051, 0.609, 19.653], [7.885, 2.536, 18.172], [2.71, 4.526, 20.195], [4.564, 1.765, 23.381], [4.563, 3.231, 21.992], [2.693, 3.274, 18.591], [6.388, 4.853, 19.848], [9.814, 8.165, 23.819], [2.719, 6.992, 19.798], [7.948, 0.97, 19.663], [6.312, 8.167, 23.807], [4.409, 5.935, 19.689], [4.564, 7.017, 23.376], [5.087, 7.393, 18.603], [6.312, 2.917, 23.816], [6.078, 1.927, 19.721], [1.06, 3.228, 21.992], [9.811, 5.723, 23.755], [8.07, 8.477, 21.994], [9.686, 8.558, 18.619], [9.809, 4.347, 22.285], [9.81, 2.915, 23.812], [9.872, 7.092, 20.096], [8.159, 10.11, 18.211], [8.274, 5.796, 19.669], [2.81, 4.348, 22.285], [9.81, 1.805, 19.697], [2.817, 8.167, 23.806], [4.444, 0.671, 19.591], [9.817, 0.475, 23.764], [9.876, 3.209, 18.133], [0.698, 7.164, 18.026], [2.811, 2.916, 23.812], [2.817, 9.6, 22.281], [8.069, 0.501, 21.807], [4.565, 5.752, 21.799], [8.862, 10.386, 14.869], [1.062, 1.764, 23.384], [2.818, 0.476, 23.749], [4.241, 2.134, 17.879], [6.6, 8.793, 16.274], [6.264, 9.896, 20.118], [5.93, 3.327, 18.096], [6.314, 4.348, 22.286], [8.06, 3.224, 21.992], [1.061, 7.014, 23.383], [8.92, 5.13, 17.812], [2.781, 1.878, 20.011], [8.061, 5.751, 21.803], [1.029, 5.943, 19.685], [4.276, 4.65, 18.158], [2.802, 9.882, 20.086], [1.059, 0.505, 21.803], [7.807, 7.535, 18.819], [6.32, 9.6, 22.281], [6.374, 8.884, 18.281], [0.411, 0.872, 12.822], [2.833, 8.465, 17.953], [5.057, 9.465, 15.098], [8.131, 8.558, 14.907], [1.081, 4.613, 18.005], [2.522, 0.577, 14.403], [7.8, 1.988, 15.307], [6.071, 8.306, 13.593], [5.442, 10.399, 11.846], [9.702, 3.363, 13.123], [4.158, 2.43, 14.91], [4.72, 10.059, 17.873], [9.323, 7.821, 16.505], [2.476, 9.884, 11.921], [0.385, 0.589, 16.016], [5.27, 6.031, 13.064], [9.285, 5.552, 14.733]]}, "structure_after_r2SCAN": {"cell_angstrom": [10.5, 10.5, 29.0], "elements": "O O Si O O O O Si O O O Si O O O Si O Si Si O O O O O O O Si O Si Si O O O Si O O Si O Si O Si O O O O Si O O Si O Si O O O O Si O O Si O O Si Si O O Si Si O Si Si O O O O Hf O O O O O O O O O Hf Hf O Hf Hf O O Hf O Hf O O O Hf O Hf Hf O O O O O O Hf Hf O O O Hf Hf O O Hf O Hf O O Hf O O O Hf O O O O Hf Hf O Hf O O O Hf O O O O Hf Hf O Sr Lu Lu O O Sr O Sr O Sr O O O Sr Sr O", "tags": "10001001100001100100101100100110101011111001100111110011100001001111001122121112221222121112211211212121222122111212121122221221111222112111212111111111111111111", "positions_angstrom": [[6.227, 8.592, 9.868], [10.329, 9.98, 5.406], [3.38, 1.358, 6.109], [6.757, 5.049, 8.303], [0.976, 9.525, 9.737], [6.169, 8.656, 5.606], [4.841, 9.188, 7.788], [2.083, 8.795, 10.632], [0.86, 6.438, 15.218], [3.032, 5.545, 5.181], [8.821, 7.913, 5.482], [7.364, 7.682, 6.149], [7.902, 3.769, 6.334], [8.215, 7.015, 10.205], [2.989, 2.476, 10.363], [0.332, 0.782, 6.224], [10.494, 8.426, 7.514], [4.133, 2.069, 9.215], [10.331, 9.633, 8.603], [9.469, 2.91, 8.33], [8.832, 4.486, 10.21], [4.723, 3.605, 8.93], [2.507, 4.963, 11.177], [5.136, 1.057, 9.861], [10.488, 4.592, 6.626], [1.016, 7.548, 5.215], [10.063, 3.642, 9.614], [3.54, 8.05, 5.843], [9.413, 3.357, 6.769], [1.596, 6.074, 11.903], [0.152, 5.525, 12.375], [0.295, 0.471, 7.828], [0.049, 2.513, 10.655], [10.304, 8.426, 5.884], [0.847, 8.725, 13.745], [1.853, 0.997, 5.788], [1.478, 10.165, 13.233], [4.717, 6.532, 8.902], [2.97, 3.454, 11.668], [2.94, 8.059, 15.292], [0.272, 2.3, 12.252], [9.912, 2.078, 5.902], [6.963, 6.157, 5.845], [8.023, 5.448, 12.401], [0.764, 4.628, 9.092], [3.625, 4.202, 5.947], [1.872, 6.428, 7.346], [1.439, 7.346, 10.925], [7.729, 8.25, 9.276], [3.576, 8.623, 10.008], [5.428, 5.043, 9.221], [1.74, 2.894, 12.637], [3.558, 1.579, 7.716], [3.666, 2.724, 5.257], [5.474, 3.424, 15.99], [4.824, 8.188, 9.08], [6.175, 5.267, 10.688], [4.324, 0.111, 5.642], [2.386, 6.914, 5.862], [5.187, 4.408, 6.314], [7.48, 7.823, 7.748], [7.807, 5.558, 10.8], [4.714, 9.126, 6.187], [2.556, 3.998, 7.17], [5.135, 0.765, 14.156], [1.741, 7.478, 14.435], [9.381, 4.823, 13.149], [4.214, 3.653, 12.638], [6.7, 4.818, 6.691], [1.29, 4.928, 7.582], [2.468, 6.624, 13.175], [8.839, 9.454, 9.282], [5.67, 5.517, 23.515], [0.42, 8.271, 21.755], [9.759, 5.918, 16.387], [0.412, 5.543, 21.563], [9.234, 9.633, 19.982], [0.115, 9.698, 17.818], [9.22, 4.308, 19.901], [3.924, 8.273, 21.743], [3.923, 0.298, 21.558], [5.671, 0.267, 23.511], [9.286, 2.539, 16.052], [2.168, 5.518, 23.509], [9.173, 9.391, 22.052], [7.419, 1.554, 23.148], [0.588, 1.831, 17.813], [7.419, 6.802, 23.145], [0.424, 0.431, 19.424], [7.26, 2.365, 17.945], [2.063, 4.335, 19.956], [3.92, 1.555, 23.142], [3.919, 3.021, 21.752], [2.076, 3.1, 18.356], [5.751, 4.669, 19.581], [9.17, 7.955, 23.58], [2.091, 6.81, 19.615], [7.324, 0.788, 19.444], [5.668, 7.958, 23.567], [3.762, 5.754, 19.47], [3.92, 6.808, 23.136], [4.454, 7.235, 18.426], [5.668, 2.708, 23.576], [5.449, 1.755, 19.509], [0.416, 3.018, 21.752], [9.167, 5.514, 23.515], [7.426, 8.268, 21.755], [9.064, 8.389, 18.384], [9.165, 4.137, 22.045], [9.167, 2.706, 23.573], [9.224, 6.906, 19.869], [7.539, 9.944, 17.99], [7.66, 5.622, 19.431], [2.167, 4.139, 22.045], [9.18, 1.621, 19.471], [2.174, 7.957, 23.566], [3.826, 0.498, 19.344], [9.174, 0.265, 23.524], [9.256, 3.031, 17.925], [0.115, 7.034, 17.869], [2.168, 2.707, 23.572], [2.173, 9.39, 22.041], [7.426, 0.292, 21.567], [3.921, 5.542, 21.56], [8.314, 10.329, 14.583], [0.418, 1.554, 23.144], [2.175, 0.266, 23.509], [3.65, 1.992, 17.626], [6.042, 8.635, 16.104], [5.614, 9.715, 19.871], [5.323, 3.213, 17.929], [5.67, 4.139, 22.046], [7.417, 3.014, 21.752], [0.417, 6.804, 23.144], [8.333, 4.975, 17.582], [2.186, 1.699, 19.771], [7.418, 5.542, 21.563], [0.403, 5.766, 19.484], [3.616, 4.506, 17.915], [2.188, 9.704, 19.816], [0.416, 0.296, 21.563], [7.192, 7.343, 18.553], [5.677, 9.39, 22.041], [5.767, 8.682, 18.08], [0.304, 0.73, 12.708], [2.212, 8.285, 17.774], [4.448, 9.559, 15.165], [7.553, 8.51, 14.718], [0.463, 4.466, 17.748], [2.27, 0.323, 14.443], [7.191, 1.882, 15.222], [5.651, 8.336, 13.455], [5.346, 10.352, 11.941], [9.594, 3.195, 12.946], [3.638, 2.454, 14.815], [4.133, 9.911, 17.534], [8.786, 7.65, 16.248], [2.409, 9.735, 11.934], [-0.169, 0.442, 15.784], [5.044, 5.99, 13.258], [9.046, 5.162, 14.635]]}, "run_times": ["melt and quench of 2 cells with the learned potential PET-MAD, 64 runs (161 atoms): 2,335 to 5,266 s each on 4 vCPUs (AMD EPYC, Intel Xeon).", "r²SCAN relaxation, 128 runs (161 atoms): 110 to 1,275 s each on 16 vCPUs (AMD EPYC, Intel Xeon).", "HSE06 single point, 4 runs (161 atoms): 382 to 676 s each on 16 vCPUs (AMD EPYC)."]}